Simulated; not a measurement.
{"formula": "Fe4Ni5Pt3", "space_group": "P-1", "property": "orbital make-up of the electronic states", "method": {"name": "r²SCAN, with Löwdin's projections of the states", "program": "our DFT code", "known_error": "In our tests on 61 crystals, our DFT code and VASP agreed within 0.05 eV on a centre and 1 point on a share nine times in ten, but another choice of orbitals often changes a share by 10 to 60% of itself, and typically moves a centre by 0.1 eV, or by 0.3 for an early metal's d and 0.7 for a metal's p."}, "notes": ["Our DFT code projects the states on free atoms' orbitals, made orthogonal by Löwdin's method, and our own script averages over energy, so counts and shares are approximate.", "A shell's centre is the mean energy of the middle 80% of its filled states, over all its element's atoms, and its marks are the means around their 10% and 90% points. Its count includes its share of the bonds, so a formally empty shell has one too.", "Energies are from the Fermi level, and states are counted down to −12 eV. A shell may have gaps between its marks, so its centre is a mean and needn't be a level. Weight in a distant band can pull a mark far out, and the centre too.", "Densities of states are of both spins, and are converged to about 5%, except beside narrow peaks and in dips. Those at the Fermi level are averaged over about 0.1 eV, so beside a steep edge they take in its tail.", "The rest of the states lies in shells that aren't named, such as most elements' outer s, or in no orbital, as between the atoms. Most metals' empty p shells aren't projected on, so their neighbours' counts and shares take in part of that weight.", "These states are calculated without spin–orbit coupling, which would split Pt 5d.", "The remaining notes are on the crystal's structure and ground state.", "r²SCAN puts the magnetic metals Cr, Fe and Co too low in energy beside many of their compounds, so one that has been made can seem unstable, most of all where that element is among its competing phases.", "r²SCAN can give a metal moments that are too large, or that the real one lacks, and can choose the wrong order."], "values": {"filled_shells": {"Fe 3d": {"electrons_per_atom": 6.6, "centre_eV": -3.36, "lower_mark_eV": -5.5, "upper_mark_eV": -1.0}, "Ni 3d": {"electrons_per_atom": 8.8, "centre_eV": -2.13, "lower_mark_eV": -4.3, "upper_mark_eV": -0.8}, "Pt 5d": {"electrons_per_atom": 9.0, "centre_eV": -4.11, "lower_mark_eV": -6.1, "upper_mark_eV": -1.3}}, "states_at_the_fermi_level_per_eV_per_atom": 0.73, "mean_states_per_eV_per_atom_in_ranges_from_the_fermi_level": {"−1.5 to 0 eV": 1.31, "−0.3 to 0 eV": 0.7, "0 to 0.3 eV": 0.72, "0 to 1.5 eV": 0.83}, "shares_at_the_fermi_level_percent": {"Ni 3d": 44, "Fe 3d": 31, "Pt 5d": 11, "the rest": 14}, "states_at_the_fermi_level_per_eV_per_atom_of_its_element": {"Fe 3d": 0.69, "Ni 3d": 0.77, "Pt 5d": 0.33}}, "structure": {"cell": {"a": 4.477, "b": 5.222, "c": 6.369, "alpha": 89.15, "beta": 89.33, "gamma": 90.27}, "sites": [["Fe", "2i", 0.1758, 0.2666, 0.335], ["Fe", "2i", 0.3354, 0.9991, 0.6796], ["Ni", "1a", 0, 0, 0], ["Ni", "2i", 0.338, 0.5055, 0.6659], ["Ni", "2i", 0.4974, 0.2452, 0.0072], ["Pt", "1c", 0, 0.5, 0], ["Pt", "2i", 0.17, 0.7647, 0.3379]], "relaxed_in": "r²SCAN", "starting_structure": "a calculated one from the Alexandria database"}, "ground_state": {"method": "r²SCAN", "program": "our DFT code", "energy_above_hull_meV_per_atom": 81, "magnetic_order": "ferromagnetic"}, "notes_on_the_results": {"notes": ["Within 1.5 eV of the Fermi level the density of states, per eV and atom and averaged over about 0.1 eV, is highest (2.48) at −1.35 eV. Within 1.5 eV of the Fermi level it is lowest (0.68) at −0.20 eV."]}, "run_times": {"this_property": ["Our DFT code, r²SCAN single point with density of states (12 atoms, 336 k-points, 2,145-point k-mesh for the density of states, spin-polarised): 6.0 min on 16 vCPUs (Intel Xeon)."]}}